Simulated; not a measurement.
{"formula": "YFe6Co6", "space_group": "Immm", "property": "magnetocrystalline anisotropy and orbital moments", "method": {"name": "r²SCAN with spin–orbit coupling, in the projected form, by second variation, summed by tetrahedra, without the spins' canting", "program": "dft", "known_error": "On 20 ferromagnetic metals in our tests, given their measured structures and orders, it had the measured easy direction for 16 and the anisotropy constant within a factor of two for 10, but another order can reverse its sign. r²SCAN has no unique form for spins that can tilt. On 60 random magnets with small cells, in the DFT code but with smearing, older PAW data and coarser k-meshes, the spin–orbit part in its multicollinear form, which we trust less, differed from the projected form's by a median of 21%, and had the other sign for 6."}, "notes": ["The anisotropy is for 0 K, and includes the dipolar energy. We haven't tested the orbital moments against measurements.", "An element's sites are numbered as they come in the structure.", "The remaining notes are on the crystal's structure and ground state.", "r²SCAN puts the magnetic metals Cr, Fe and Co too low in energy beside many of their compounds, so one that has been made can seem unstable, most of all where that element is among its competing phases.", "r²SCAN can give a metal moments that are too large, or that the real one lacks, and can choose the wrong order."], "caution": "Some of these results are doubtful; see the notes after them.", "structure": {"cell": {"a": 4.691, "b": 8.374, "c": 8.372}, "sites": [["Y", "2a", 0, 0, 0], ["Fe", "4g", 0, 0.3582, 0], ["Fe", "4i", 0, 0, 0.3593], ["Fe", "4j", 0.5, 0, 0.2221], ["Co", "4h", 0, 0.2692, 0.5], ["Co", "8k", 0.25, 0.25, 0.25]], "relaxed_in": "r²SCAN", "starting_structure": "a calculated one from the Alexandria database"}, "values": {"anisotropy_constant_MJ_per_m3": 0.038, "anisotropy_energy_meV_per_magnetic_atom": 0.0032, "easy_axis": "b", "hard_axis": "a", "direction_is_clear_of_the_k_point_error": false, "spin_magnetisation_T": 1.87, "orbital_moments_μB": {"spins along b": {"Y": -0.014, "Fe1": 0.067, "Fe2": 0.06, "Fe3": 0.059, "Co1": 0.097, "Co2": 0.085}, "spins along c": {"Y": -0.014, "Fe1": 0.057, "Fe2": 0.064, "Fe3": 0.059, "Co1": 0.104, "Co2": 0.085}}}, "ground_state": {"method": "r²SCAN", "program": "dft", "energy_above_hull_meV_per_atom": 101, "magnetic_order": "ferromagnetic"}, "notes_on_the_results": {"notes": ["Spin–orbit coupling is added to the collinear state by second variation. In r²SCAN the spin moments within atomic spheres are Y −0.30, Fe1 2.92, Fe2 2.90, Fe3 2.86, Co1 1.88, Co2 1.91 μB. The magnetic atoms are taken to be those of Fe1, Fe2, Fe3, Co1 and Co2.", "The easiest direction comes out as b. Spins along c cost 0.0032 meV per magnetic atom more, and along a, the hardest, 0.0133. The barrier between the first two is K = 0.0378 MJ/m³, to within about 0.0203 from the k-points and how they are summed. K is too near its error, so which direction is easier isn't settled.", "In meV per magnetic atom, the energy along c less that along b is made of −0.0043 from spin–orbit coupling in second variation with smearing, +0.0035 from removing the smearing and +0.0040 from the dipolar fields between the atoms (without a sample's shape). Half the change in each element's spin–orbit energy is Y −0.0010, Fe +0.0021, Co −0.0054. That splits what two elements cause together equally between them, and would add up to the first part if second order were exact. The shares leave out what removing the smearing adds, so they are at best a rough guide to which element causes the anisotropy.", "Orbital moments are means over a site's atoms, projected on orthogonalised (Löwdin) atomic orbitals, in second variation, and positive where parallel to the atom's spin.", "The anisotropy field 2|K|/M would be 0.051 T and the hardness 0.12, but no field, magnetic hardness or energy product is given as a value, since K's sign isn't settled.", "The dipolar part is summed over the spin density of the run without spin–orbit coupling. It leaves out each atom's field on itself, taking an atom to be all the points that lie nearest to it.", "In its projected form, r²SCAN sees the spin density only along the direction that is being tested, so a tilt of the spins away from that direction has no exchange field. Symmetry lets the spins cant when they lie along some of these directions. The projected form leaves out the energy of that canting, which can exceed the whole anisotropy, and reverse its sign.", "The finest k-mesh has 10,125 points. The directions' energies are summed on it by tetrahedra, which have no smearing but converge more slowly with the k-mesh. The density, the spin and orbital moments and the elements' shares have a Gaussian smearing of 0.1 eV. The PAW data and the cutoff, of 561 eV, are the defaults of the DFT code."]}, "run_times": {"this_property": ["r²SCAN single point (13 atoms, 375 k-points, spin-polarised): 45 s on 8 vCPUs (Intel Xeon).", "NumPy and SciPy, dipolar sum over the spin density: 7 s on 8 vCPUs (Intel Xeon).", "r²SCAN single point with force-theorem magnetic anisotropy, continued from the converged state, 2 runs (13 atoms, 375 k-points, spin-polarised): 7.1 min (3,000-point k-mesh for the non-self-consistent bands) and 16 min (10,125-point k-mesh for the non-self-consistent bands) on 8 vCPUs (Intel Xeon).", "Together these used 3.2 vCPU-hours."]}}